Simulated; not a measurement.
{"formula": "NaBiMnCl6", "space_group": "P-31c", "property": "relaxed structure and formation energy", "method": {"name": "r²SCAN+U+rVV10 (U = 1.7 eV on Mn)", "program": "dft", "known_error": "On oxides and halides with a U in our tests, it missed measured formation enthalpies by 0.03 eV per atom and volumes by 2% on average. Its competing phases and elements may have used any of our builds. Put on one zero, their energies agreed within 0.13 meV per atom in nine of ten, but about one magnetic run in fifty ended in another state."}, "notes": ["A learned potential took the relaxation's first steps, and DFT finished it. No distortion of lower symmetry was looked for, except any that an order of spins or orbitals brings, so the crystal may be unstable against one.", "The values with spin–orbit coupling rest on a further run, with no atom moved and the spins started along c. All the others leave it out. In our tests on four compounds of Pb, formation energies lay 0.12 eV per atom below measured enthalpies on average without the coupling, and 0.03 below with it.", "The hull is built from a list of measured and predicted phases of these elements, in the same method. Most of those were relaxed by a learned potential and then loosely by DFT, which in a few left the potential's cell as it was.", "The energies of the metals with a U, and of O₂, F₂ and Cl₂, each have a shift that is fitted to measured formation enthalpies.", "The formation energy is relative to bcc Na, rhombohedral Bi, Mn's fitted energy and Cl₂'s fitted energy.", "Our list of phases has no other structure of this formula, so none was compared.", "In our tests on five chlorides and bromides, the gap in r²SCAN with a U was up to 1.5 eV too narrow.", "With spin–orbit coupling a gap in r²SCAN+U+rVV10 is usually too narrow, so it needn't be nearer the real one than the gap without.", "r²SCAN+U+rVV10 can choose the wrong magnetic order, or give one to a crystal that really has none."], "caution": "Some of these results are doubtful; see the notes after them.", "values": {"formation_energy_eV_per_atom": -1.521, "energy_above_hull_meV_per_atom": 0, "band_gap_eV": 3.98, "gap_is_direct": true, "least_direct_gap_eV": 3.98, "density_g_per_cm3": 3.55, "volume_Å3_per_atom": 25.96, "magnetic_order": "antiferromagnetic", "kind_of_order_is_decided_in_this_method": false, "net_moment_μB_per_formula_unit": 0.0, "formation_energy_with_spin_orbit_eV_per_atom": -1.471, "band_gap_with_spin_orbit_eV": 3.07, "dimensions_of_bonding": 3, "is_polar": false, "nearest_neighbours_Å": {"Mn–Cl": 2.54, "Bi–Cl": 2.72, "Na–Cl": 2.81}, "neighbours": {"Na": "6 Cl at 2.81 Å [NaCl₆ octahedron, angles 87 to 93°]", "Bi": "6 Cl at 2.72 Å [BiCl₆ octahedron, angles 82 to 94°]", "Mn": "6 Cl at 2.54 Å [MnCl₆ octahedron]", "Cl": "1 Mn at 2.54 Å, 1 Bi at 2.72 Å and 1 Na at 2.81 Å"}, "shortest_distances_of_other_pairs_Å": {"Bi–Mn": 3.87}, "lowest_mixture_of_other_formulas": [{"formula": "NaBiCl4", "space_group": "P-1", "share_of_atoms": 0.667, "formation_energy_eV_per_atom": -1.463, "structure_is_from": "our own calculations"}, {"formula": "MnCl2", "space_group": "R-3m", "share_of_atoms": 0.333, "formation_energy_eV_per_atom": -1.635, "structure_is_from": "the Materials Project"}], "energy_above_that_mixture_meV_per_atom": -1}, "structure": {"cell": {"a": 6.705, "c": 12.001}, "sites": [["Na", "2b", 0, 0, 0], ["Bi", "2c", "1/3", "2/3", 0.25], ["Mn", "2d", "2/3", "1/3", 0.25], ["Cl", "12i", 0.0203, 0.3602, 0.6277]], "relaxed_in": "r²SCAN+U+rVV10 (U = 1.7 eV on Mn)", "before_relaxation": {"source": "a calculated one from the Alexandria database", "space_group": "P-31c", "cell": {"a": 6.794, "c": 12.56}, "sites": [["Na", "2b", 0, 0, 0], ["Bi", "2c", "1/3", "2/3", 0.25], ["Mn", "2d", "2/3", "1/3", 0.25], ["Cl", "12i", 0.0213, 0.3656, 0.6327]]}}, "notes_on_the_results": {"notes": ["The lowest orders that were compared lie within 1 meV per magnetic atom of each other, so in this method the crystal would order only below about 10 K, if at all, unless other pairs of spins couple more strongly.", "Through its 6 Cl, Na shares corners with 6 Bi and 6 Mn. Through its 6 Cl, Bi shares edges with 3 Mn, and corners with 6 Na. Through its 6 Cl, Mn shares edges with 3 Bi, and corners with 6 Na.", "The relaxed crystal is itself among the listed phases, one from Alexandria.", "The magnetic order is undecided, since the lowest states are too close to rank with confidence.", "The gap depends on the order: in r²SCAN+U+rVV10 and on the same k-points, another state, with a net moment of 5.0 μB per formula unit, has a gap that is 0.06 eV narrower.", "Occupations of the d shells' natural orbitals, out of 1 for each spin, with U = 1.7 eV on Mn: Mn, majority 1.00 × 3, 0.99 × 2 and minority 0.09 × 2, 0.02 × 3.", "The band gap is direct, at Γ."]}, "run_times": {"relaxation_and_ground_state": ["The learned potential PET-OMat, first guess at the structure, which DFT may not use (18 atoms): 7 s on 4 vCPUs (Intel Xeon).", "r²SCAN+U+rVV10 single point, 3 runs (18 atoms, 32 k-points, spin-polarised): from 23 s to 30 s (light settings) on 4 vCPUs (Intel Xeon), summing to 79 s.", "r²SCAN+U+rVV10 single point, 6 runs (spin-polarised): from 12 s (36 atoms, 16 k-points, light settings) to 34 s (18 atoms, 108 k-points) on 16 vCPUs (Intel Xeon), summing to 2.0 min.", "r²SCAN+U+rVV10 relaxation (18 atoms, 32 k-points, spin-polarised, 6 steps): 30 s on 16 vCPUs (Intel Xeon).", "r²SCAN+U+rVV10 single point with band energies, 3 runs (18 atoms, spin-polarised): from 18 s (18 k-points, bands at 9 k-points) to 32 s (108 k-points, bands at 24 k-points) on 16 vCPUs (Intel Xeon), summing to 80 s.", "r²SCAN+U+rVV10+SOC single point with band energies, 2 runs (18 atoms, 18 k-points): 23 s (bands at 9 k-points) and 30 s (with a search for the band edges over many further k-points) on 16 vCPUs (Intel Xeon).", "Together these used 81 vCPU-minutes."]}}